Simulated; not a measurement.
{"formula": "LaRu2Sn2", "space_group": "I4/mmm", "property": "relaxed structure and formation energy", "method": {"name": "r²SCAN", "program": "dft", "known_error": "On alloys and other crystals with few anions or none in our tests, it missed measured formation enthalpies by 0.05 eV per atom and volumes by 1.5% on average. Its competing phases and elements may have used any of our builds. Put on one zero, their energies agreed within 0.13 meV per atom in nine of ten, but about one magnetic run in fifty ended in another state."}, "notes": ["A learned potential took the relaxation's first steps, and DFT finished it. No distortion of lower symmetry was looked for, except any that an order of spins or orbitals brings, so the crystal may be unstable against one.", "The values with spin–orbit coupling rest on a further run, with no atom moved. All the others leave it out.", "The hull is built from a list of measured and predicted phases of these elements, in the same method. Most of those were relaxed by a learned potential and then loosely by DFT, which in a few left the potential's cell as it was.", "In our tests the cohesive energies of 22 transition metals missed by 0.4 eV per atom on average, and a compound carries its elements' errors in proportion.", "The states at the Fermi level are averaged over about 0.1 eV.", "The formation energy is relative to double hcp La, hcp Ru and grey Sn.", "Our list of phases has no other structure of this formula, so none was compared.", "r²SCAN puts grey tin, the reference for Sn, about 0.1 eV per atom too far below white tin, the metal (against the real difference in Mehl et al., arXiv:2010.07168). So a metal's formation energy can be about 0.1 eV too high for each Sn atom, as our fit to measured intermetallics also finds, with a wide scatter. That changes its energy above the hull only where elemental Sn is a competing phase."], "structure": {"cell": {"a": 4.568, "c": 10.695}, "sites": [["La", "2a", 0, 0, 0], ["Ru", "4d", 0, 0.5, 0.25], ["Sn", "4e", 0, 0, 0.3638]], "relaxed_in": "r²SCAN", "before_relaxation": {"source": "a calculated one from the Alexandria database", "space_group": "I4/mmm", "cell": {"a": 4.581, "c": 10.766}, "sites": [["La", "2a", 0, 0, 0], ["Ru", "4d", 0, 0.5, 0.25], ["Sn", "4e", 0, 0, 0.3653]]}}, "values": {"formation_energy_eV_per_atom": -0.412, "energy_above_hull_meV_per_atom": 65, "cohesive_energy_eV_per_atom": 5.02, "band_gap_eV": 0.0, "states_at_fermi_level_per_eV_per_atom": 0.47, "unenhanced_sommerfeld_coefficient_mJ_per_K2_per_mol_of_atoms": 1.1, "density_g_per_cm3": 8.61, "volume_Å3_per_atom": 22.32, "magnetic_order": "none", "formation_energy_with_spin_orbit_eV_per_atom": -0.413, "band_gap_with_spin_orbit_eV": 0.0, "states_at_fermi_level_with_spin_orbit_per_eV_per_atom": 0.47, "dimensions_of_bonding": 3, "is_polar": false, "nearest_neighbours_Å": {"Ru–Sn": 2.59, "La–Ru": 3.52}, "neighbours": {"La": "8 Ru at 3.52 Å and 8 Sn at 3.54 Å [2 more Sn at 3.89 Å]", "Ru": "4 Sn at 2.59 Å, 4 Ru at 3.23 Å and 4 La at 3.52 Å", "Sn": "4 Ru at 2.59 Å, 1 Sn at 2.91 Å and 4 La at 3.54 Å [1 more La at 3.89 Å]"}, "lowest_mixture_of_other_formulas": [{"formula": "La2RuSn4", "space_group": "Pnma", "share_of_atoms": 0.7, "formation_energy_eV_per_atom": -0.681, "structure_is_by_analogy": true}, {"formula": "Ru", "share_of_atoms": 0.3}], "energy_above_that_mixture_meV_per_atom": 65}, "notes_on_the_results": {"notes": ["The relaxed crystal is itself among the listed phases, one built by analogy with a form of LaRu₂Ge₂.", "No lower state came from starting with parallel or opposed spins."]}, "run_times": {"relaxation_and_ground_state": ["The learned potential PET-MAD, first guess at the structure, which DFT may not use (5 atoms): 14 s on 4 vCPUs (AMD EPYC).", "r²SCAN single point, 11 runs: from 4 s (5 atoms, 288 k-points, light settings) to 23 s (10 atoms, 144 k-points, spin-polarised, light settings) on 4 vCPUs (Intel Xeon), summing to 2.6 min.", "r²SCAN relaxation (5 atoms, 400 k-points, 6 steps): 19 s on 4 vCPUs (Intel Xeon).", "r²SCAN single point with band energies (5 atoms, 400 k-points, bands at 184 k-points): 20 s on 4 vCPUs (Intel Xeon).", "r²SCAN single point with density of states (5 atoms, 243 k-points, 1,944-point k-mesh for the density of states): 13 s on 4 vCPUs (Intel Xeon).", "r²SCAN+SOC single point with density of states (5 atoms, 243 k-points, 1,944-point k-mesh for the density of states): 8 s on 16 vCPUs (AMD EPYC).", "Together these used 17 vCPU-minutes."]}}